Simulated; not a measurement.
{"formula": "Sr7Os4O19", "space_group": "C2/m", "property": "orbital make-up of the electronic states", "method": {"name": "r²SCAN, with Löwdin's projections of the states", "program": "our DFT code", "known_error": "In our tests on 61 crystals, our DFT code and VASP agreed within 0.05 eV on a centre and 1 point on a share nine times in ten, but another choice of orbitals often changes a share by 10 to 60% of itself, and typically moves a centre by 0.1 eV, or by 0.3 for an early metal's d and 0.7 for a metal's p."}, "notes": ["Our DFT code projects the states on free atoms' orbitals, made orthogonal by Löwdin's method, and our own script averages over energy, so counts and shares are approximate.", "A shell's centre is the mean energy of the middle 80% of its filled states, over all its element's atoms, and its marks are the means around their 10% and 90% points. Its count includes its share of the bonds, so a formally empty shell has one too.", "What a shell has below the lowest energy that is counted, as in the 2s bands of N, O and F, is left out, so its count can be short.", "Energies are from the Fermi level, and states are counted down to −12 eV. A shell may have gaps between its marks, so its centre is a mean and needn't be a level. Weight in a distant band can pull a mark far out, and the centre too.", "Densities of states are of both spins, and are converged to about 5%, except beside narrow peaks and in dips. Those at the Fermi level are averaged over about 0.1 eV, so beside a steep edge they take in its tail.", "The rest of the states lies in shells that aren't named, such as most elements' outer s, or in no orbital, as between the atoms. Most metals' empty p shells aren't projected on, so their neighbours' counts and shares take in part of that weight.", "The empty d shell of Sr is projected on for the shares, and not for the counts.", "The d shell of Sr is wide enough to take in part of the neighbours' states, so its weight at the Fermi level can be too high.", "These states are calculated without spin–orbit coupling, which would split Os 5d.", "The remaining notes are on the crystal's structure and ground state.", "Without a U, r²SCAN can turn an insulating oxide or halide with moments into a metal.", "The magnetic orders were compared without spin–orbit coupling, which is strong on Os, and can change which is lowest.", "r²SCAN can give a metal moments that are too large, or that the real one lacks, and can choose the wrong order."], "structure": {"cell": {"a": 13.645, "b": 5.569, "c": 10.387, "beta": 98.66}, "sites": [["Sr", "2a", 0, 0, 0], ["Sr", "4i", 0.0832, 0, 0.6674], ["Sr", "4i", 0.2934, 0, 0.9113], ["Sr", "4i", 0.3606, 0, 0.5448], ["Os", "4i", 0.1695, 0, 0.2822], ["Os", "4i", 0.4654, 0, 0.1771], ["O", "2b", 0, 0.5, 0], ["O", "4i", 0.103, 0, 0.4316], ["O", "4i", 0.1981, 0, 0.1175], ["O", "4i", 0.4535, 0, 0.3552], ["O", "8j", 0.0709, 0.2541, 0.2158], ["O", "8j", 0.1263, 0.2542, 0.8753], ["O", "8j", 0.2428, 0.2614, 0.6518]], "relaxed_in": "r²SCAN", "starting_structure": "a calculated one from the Materials Cloud three-dimensional crystals database, as copied in the data set Massive Atomic Diversity"}, "values": {"filled_shells": {"Os 5d": {"electrons_per_atom": 5.1, "centre_eV": -5.65, "lower_mark_eV": -7.8, "upper_mark_eV": -0.4}, "O 2p": {"electrons_per_atom": 5.0, "centre_eV": -3.94, "lower_mark_eV": -7.1, "upper_mark_eV": -2.0}}, "states_at_the_fermi_level_per_eV_per_atom": 0.28, "mean_states_per_eV_per_atom_in_ranges_from_the_fermi_level": {"−1.5 to 0 eV": 0.18, "−0.3 to 0 eV": 0.45, "0 to 0.3 eV": 0.23, "0 to 1.5 eV": 0.36}, "shares_at_the_fermi_level_percent": {"O 2p": 49, "Os 5d": 45, "Sr 4d": 3, "the rest": 2}, "states_at_the_fermi_level_per_eV_per_atom_of_its_element": {"Sr 4d": 0.039, "Os 5d": 0.95, "O 2p": 0.21}}, "ground_state": {"method": "r²SCAN", "program": "our DFT code", "energy_above_hull_meV_per_atom": 0, "magnetic_order": "antiferromagnetic"}, "notes_on_the_results": {"notes": ["Within 1.5 eV of the Fermi level the density of states, per eV and atom and averaged over about 0.1 eV, is highest (0.63) at +1.35 eV. It stays above half of that from +1.18 to +1.48 eV. Unaveraged, it is under 0.002, as in a gap or a very light band, from about −1.68 to −0.93 eV.", "The remaining notes are on the crystal's structure and ground state.", "Against the structure on which the magnetic orders were first compared, the lowest one's relaxation shifts atoms by up to 0.05 Å."]}, "run_times": {"this_property": ["Our DFT code, r²SCAN single point with density of states, 2 runs (60 atoms, 84 k-points, 420-point k-mesh for the density of states, spin-polarised): 14 to 16 min each on 16 vCPUs (AMD EPYC).", "Of these, the runs added for the analysis of the shells (methods run: r²SCAN) used 3.8 vCPU-hours.", "Of these, the runs added for the analysis of the Fermi level (methods run: r²SCAN) used 4.3 vCPU-hours.", "A calculation may also rest on runs that weren't added for it."]}}